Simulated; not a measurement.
{"formula": "Nb3Pt2N", "space_group": "P4_132", "property": "Bader charges", "method": {"name": "r²SCAN, with Bader's analysis of the density", "program": "our DFT code", "known_error": "In our tests on over 100 crystals, our DFT code's and VASP's mean charges of an element differed by 0.01 e in the median, and by about 0.3 e at most, in perchlorates, where our DFT code's match a calculation with all the electrons."}, "notes": ["A Bader charge is not an oxidation state: in a salt it's usually smaller, and in an alloy it also counts how the atoms share the space.", "Our own script averages the atoms' charges, and gives any maximum of the density on a bond between two like atoms of a non-metal or metalloid to those atoms.", "Electrons between the atoms, as in an electride, count as an atom's unless the density has a maximum there.", "The values leave out spin–orbit coupling."], "values": {"mean_charges_e": {"Nb": 1.37, "Pt": -1.2, "N": -1.71}, "mean_basin_volumes_Å3": {"Nb": 12.8, "Pt": 19.2, "N": 10.0}}, "structure": {"cell": {"a": 7.028}, "sites": [["Nb", "12d", 0.125, 0.2038, 0.4538], ["Pt", "8c", 0.0602, 0.0602, 0.0602], ["N", "4a", 0.375, 0.375, 0.375]], "relaxed_in": "r²SCAN", "starting_structure": "a calculated one from the Alexandria database"}, "ground_state": {"method": "r²SCAN", "program": "our DFT code", "energy_above_hull_meV_per_atom": 20, "magnetic_order": "none"}, "run_times": {"this_property": ["Our DFT code, r²SCAN single point with Bader charges (24 atoms, 256 k-points): 79 s on 4 vCPUs (Intel Xeon)."]}}